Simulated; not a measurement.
{"material": "amorphous B₆₄N₂₉H₇ at 3.092 g/cm³", "family": "covalent amorphous films", "design": {"base": "B", "second": "N", "second_percent": 29, "third": "H", "third_percent": 7, "fourth": null, "fourth_percent": 0, "packing": 103}, "nominal_atomic_percent": {"B": 64.0, "H": 7.0, "N": 29.0}, "method": "Learned potentials (NEPs) cooled 6 melts of about 107 atoms (starting temperature 4000 K) at 8.8 to 140 K/ps, at the design's density. Of several coolings of each, the amorphous one of lowest energy was annealed by the learned potential PET-MAD. The amorphous ones were 6 from NEP89. r²SCAN+rVV10 then relaxed each glass's atoms at 0 K. Springs hindered gas molecules from forming while it was hot, and where there is Si they also hinder any O from bonding to C or H. The density is an input. So fast a quench leaves far more dangling bonds than a real film has, and the composition may really crystallise or unmix. VASP then calculated the cells in r²SCAN+rVV10 at one k-point, without spin. A cell counts as relaxed if no force is over 0.15 eV/Å. A learned potential proposes how the ions follow a strain or a field, and directions in which it slides are pinned. That can leave one cell's modulus a fifth too high. The moduli are Voigt's averages, an upper bound. Neighbours are counted within 0.4 Å of the sum of their covalent radii but not across four-membered rings, and their means are over the atoms other than hydrogen. The mean bond length averages each kind of bond's median, and leaves out bonds to hydrogen. The formation energy is from the elements' crystals and molecules, whose runs had their own cutoff and k-meshes, with no correction. The electrons' responses are plain r²SCAN's. The spectrum is of independent electrons on a finer mesh, with the empty bands raised by HSE06's shift. The index is at 633 nm, from ε∞ in a finite field, with that spectrum's dispersion. A defect's absorption can pull a cell's index below √ε∞.", "check_against_measurements": {"summary": "Against measurements on deposited films, at their measured densities, this method's mean error, and its root-mean-square error in a change, were: Young's modulus 15% high and 31% (9 cases, and 4 with no value); index 31% high and 76% (10 cases, and 7 with no value); dielectric constant κ 4% low and 23% (13 cases, and 1 with no value). Over amorphous materials of all sorts, they were 1% high and 2% for 50 bond lengths, and 1% high and 13% for 53 coordination numbers. The index did no better than predicting no change. No formation energy or thermal conductivity was compared.", "properties": {"Young's modulus": {"bar": "missed, with an error in a change of 31%, against a bar of 22% and 143% for predicting no change", "least_change_taken_as_resolved": "37%"}, "dielectric constant κ": {"bar": "missed, with an error in a change of 23%, against a bar of 15% and 40% for predicting no change", "least_change_taken_as_resolved": "27%"}, "mean bond length": {"bar": "missed, with an error in a change of 2.7% among films, against a bar of 2% and 22% for predicting no change", "least_change_taken_as_resolved": "4%"}, "mean coordination number": {"bar": "missed, with an error in a change of 13% (15% among films), against a bar of 10% and 69% for predicting no change", "least_change_taken_as_resolved": "17%"}}, "failed": {"refractive index": "an error in a change of 76%, against a bar of 3.5% and 18% for predicting no change"}}, "density_g_per_cm3": {"mean": 3.092, "standard_error": 0.0, "cells": 6}, "youngs_modulus_gpa": {"mean": 597.505, "standard_error": 13.799, "cells": 5}, "mean_coordination": {"mean": 4.698, "standard_error": 0.029, "cells": 6}, "mean_bond_length_angstrom": {"mean": 1.635, "standard_error": 0.002, "cells": 6}, "formation_energy_ev_per_atom": {"mean": -0.327, "standard_error": 0.017, "cells": 6}, "pressure_gpa": {"mean": 26.043, "standard_error": 1.92, "cells": 6}, "reuss_lower_bound_on_youngs_modulus_gpa": 585.27, "neighbours": {"B": {"B": {"number": 3.192, "median_distance_angstrom": 1.742}, "H": {"number": 0.097, "median_distance_angstrom": 1.282}, "N": {"number": 1.74, "median_distance_angstrom": 1.536}}, "H": {"B": {"number": 0.889, "median_distance_angstrom": 1.282}, "N": {"number": 0.511, "median_distance_angstrom": 1.025}}, "N": {"B": {"number": 3.844, "median_distance_angstrom": 1.536}, "H": {"number": 0.124, "median_distance_angstrom": 1.025}}}, "notes_on_the_results": {"remarks": ["Cell 1 gave no response to a field. Its Born charges missed their sum rule by over 0.1 e an atom, as a stalled run's can, and it is left out.", "Cell 2 gave no response to a field. Its ε∞ was very uneven or far too large, as a level in the gap can make it, and is left out.", "Cell 3 gave no response to a field. The electrons didn't reach self-consistency.", "Cell 4 gave no response to a field. Its ε∞ was very uneven or far too large, as a level in the gap can make it, and is left out.", "Cell 5 gave no elastic constants. They came out unstable, which this method's noise can cause.", "HSE06's highest filled and lowest empty levels at Γ, which may be a defect's, lie 1.36, 1.14, 1.37, 1.21 eV apart in the cells. It puts the six levels on each side of the gap 0.65 eV further apart, on average, than r²SCAN does."]}, "run_times": ["melt and quenches on learned NEPs in LAMMPS, and an anneal on PET-MAD-S 1.6, 6 runs (106 to 108 atoms): 8,154 to 8,608 s each on 4 vCPUs (AMD EPYC).", "r²SCAN+rVV10 relaxation in VASP, 6 runs (106 to 108 atoms): 269 to 568 s each on 16 vCPUs (AMD EPYC, Intel Xeon).", "r²SCAN response to a field in VASP, 3 runs (106 to 108 atoms): 543 to 676 s each on 16 vCPUs (AMD EPYC, Intel Xeon).", "a step, with no result: 2,624 s on 16 vCPUs (AMD EPYC).", "r²SCAN+rVV10 elastic constants in VASP, 5 runs (106 to 108 atoms): 422 to 937 s each on 16 vCPUs (AMD EPYC, Intel Xeon).", "HSE06 levels in VASP, 4 runs (106 to 108 atoms): 48 to 95 s each on 16 vCPUs (AMD EPYC, Intel Xeon).", "r²SCAN optical spectrum in VASP, 4 runs (106 to 108 atoms): 218 to 248 s each on 16 vCPUs (AMD EPYC, Intel Xeon).", "r²SCAN+rVV10 force constants in VASP, 2 runs (108 atoms): 521 to 594 s each on 16 vCPUs (AMD EPYC, Intel Xeon).", "r²SCAN response to a field in VASP, with no result: 2,048 s on 16 vCPUs (AMD EPYC).", "r²SCAN+rVV10 elastic constants in VASP, with no result: 831 s on 16 vCPUs (AMD EPYC)."]}